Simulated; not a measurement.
{"formula": "RbYTe2", "space_group": "P6_3/mmc", "property": "spin–orbit splittings at the band edges", "method": {"name": "r²SCAN with spin–orbit coupling", "program": "dft", "known_error": "In our tests on 11 semiconductors with no atom heavier than tellurium, r²SCAN's split-off energies were typically 5% under the measured ones (in Carrier and Wei, arXiv:cond-mat/0403409), while its gaps are usually too narrow, and its spin splittings have had only one test against measurement (Sakano et al., arXiv:1205.3005)."}, "notes": ["The bands, and so the gap, were made self-consistent with spin–orbit coupling, with no atom moved.", "The crystal has an inversion, which with time reversal keeps every level twofold, so no band's spins are split.", "The remaining notes are on the crystal's structure and ground state.", "The gap in r²SCAN+rVV10 is typically 20 to 30% too narrow, by our tests.", "With spin–orbit coupling a gap in r²SCAN+rVV10 is usually too narrow, so it needn't be nearer the real one than the gap without."], "values": {"r²SCAN_gap_without_the_coupling_eV": 1.69, "r²SCAN_gap_with_the_coupling_eV": 1.41, "valence_top_at": "Γ", "conduction_bottom_at": "M", "valence_spin_splitting_meV": 0, "valence_spin_splitting_coefficient_α_eV_Å": 0, "conduction_spin_splitting_meV": 0, "conduction_spin_splitting_coefficient_α_eV_Å": 0}, "structure": {"cell": {"a": 4.48, "c": 16.929}, "sites": [["Rb", "2c", "1/3", "2/3", 0.25], ["Y", "2a", 0, 0, 0], ["Te", "4f", "1/3", "2/3", 0.6009]], "relaxed_in": "r²SCAN+rVV10", "starting_structure": "a calculated one from the Materials Project"}, "ground_state": {"method": "r²SCAN+rVV10", "program": "dft", "energy_above_hull_meV_per_atom": 0, "magnetic_order": "none"}, "notes_on_the_results": {"notes": ["Without the coupling, neither edge is a threefold level that lies clear of the other bands, so no split-off energy is given."]}, "run_times": {"this_property": ["r²SCAN single point, 2 runs (8 atoms): 7 s (50 k-points) and 9 s (243 k-points) on 4 vCPUs (Intel Xeon).", "r²SCAN single point with band energies, 3 runs (8 atoms, 50 k-points): from 6 s (bands at 10 k-points) to 11 s (bands at 28 k-points) on 4 vCPUs (Intel Xeon), summing to 25 s.", "r²SCAN+SOC single point with band energies (8 atoms, 50 k-points, with a search for the band edges over many further k-points): 7 s on 16 vCPUs (AMD EPYC).", "Together these used 4.6 vCPU-minutes."]}}